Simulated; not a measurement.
{"formula": "TiCoAs", "space_group": "Pnma", "property": "Seebeck coefficient against doping and temperature", "of": {"carriers": "holes"}, "method": {"name": "Boltzmann equation at a constant relaxation time, on HSE06's bands with spin–orbit coupling, as our own script fitted them to its levels and r²SCAN's", "program": "The DFT code and BoltzTraP2 26.3.1", "known_error": "In our tests on five undoped semimetals at 300 K, it had the wrong sign in two, and missed the measured coefficients by 8 to 79 μV/K, while it gave another, Fe₂VAl, a false gap of about 1 eV. In later tests with the DFT code on ScAs and WSi₂, whose bands overlap by over 1 eV, it had the right signs, and missed their small coefficients by up to 7 μV/K. Our only test on a doped crystal whose bands overlap by over 0.1 eV in r²SCAN was Cu₃SbSe₄, which is really a semiconductor, and there it missed measured coefficients by up to 370 μV/K."}, "notes": ["BoltzTraP2 interpolated the bands from 701 k-points that symmetry leaves distinct, and misses further points near the edges by about 3 meV.", "Each mass is that of one parabolic band with as many holes and the same conductivity or Seebeck coefficient. Those are of the holes alone, and count the undoped crystal's own among them.", "The values without an axis are for grains of all orientations side by side.", "While one sign of carrier conducts, the coefficient depends on how the relaxation time changes with energy, and not on its length. The second set of values has scattering in proportion to the density of states, which in doped crystals missed measurements by more, nearly always falling short, and sometimes had the wrong sign. Among undoped semimetals it had the measured sign in CoSi, NbP, NbAs, TaAs and ScAs, but on r²SCAN's bands not in Fe₂VAl.", "Doping only moves the Fermi level in the static crystal's bands, which is crude at 10²¹ per cm³. Phonon drag and polarons are left out, and whether the crystal can be so doped or so heated isn't calculated.", "The remaining notes are on the crystal's structure and ground state.", "r²SCAN puts the magnetic metals Cr, Fe and Co too low in energy beside many of their compounds, so one that has been made can seem unstable, most of all where that element is among its competing phases."], "caution": "Some of these results are doubtful; see the notes after them.", "values": {"net_doping_per_cm3": [1e+18, 1e+19, 1e+20, 1e+21], "seebeck_coefficient_microvolt_per_K": {"300 K": [-11, -11, -3, 39], "600 K": [-16, -15, -8, 47], "900 K": [-13, -13, -8, 38]}, "seebeck_coefficient_with_scattering_by_density_of_states_microvolt_per_K": {"300 K": [-34, -34, -34, -26], "600 K": [-53, -53, -54, -47], "900 K": [-51, -51, -52, -52]}, "seebeck_coefficient_by_axis_microvolt_per_K": {"a": {"300 K": [22, 23, 23, 25], "600 K": [27, 27, 30, 43], "900 K": [22, 22, 26, 47]}, "b": {"300 K": [-19, -18, -7, 48], "600 K": [-26, -25, -17, 52], "900 K": [-24, -23, -18, 35]}, "c": {"300 K": [-33, -32, -26, 43], "600 K": [-34, -33, -27, 44], "900 K": [-22, -22, -17, 35]}}, "conductivity_over_relaxation_time_1e18_per_ohm_m_s": {"300 K": [23, 23, 23, 28], "600 K": [29, 29, 28, 31], "900 K": [35, 35, 35, 36]}, "conductivity_over_relaxation_time_by_axis_1e18_per_ohm_m_s": {"a": {"300 K": [20, 20, 20, 26], "600 K": [20, 21, 21, 26], "900 K": [23, 23, 23, 26]}, "b": {"300 K": [29, 29, 28, 38], "600 K": [39, 39, 39, 43], "900 K": [51, 51, 50, 51]}, "c": {"300 K": [20, 20, 19, 20], "600 K": [26, 26, 25, 25], "900 K": [32, 32, 32, 32]}}, "undoped_seebeck_coefficient_microvolt_per_K": {"300 K": -11, "600 K": -16, "900 K": -13}, "undoped_seebeck_coefficient_with_scattering_by_density_of_states_microvolt_per_K": {"300 K": -34, "600 K": -53, "900 K": -51}, "undoped_seebeck_coefficient_by_axis_microvolt_per_K": {"a": {"300 K": 22, "600 K": 27, "900 K": 22}, "b": {"300 K": -19, "600 K": -26, "900 K": -24}, "c": {"300 K": -33, "600 K": -34, "900 K": -22}}, "undoped_conductivity_over_relaxation_time_1e18_per_ohm_m_s": {"300 K": 23, "600 K": 29, "900 K": 35}, "undoped_conductivity_over_relaxation_time_by_axis_1e18_per_ohm_m_s": {"a": {"300 K": 20, "600 K": 20, "900 K": 23}, "b": {"300 K": 29, "600 K": 39, "900 K": 51}, "c": {"300 K": 20, "600 K": 26, "900 K": 32}}, "undoped_carriers_of_each_sign_per_cm3": {"300 K": 2.3e+20, "600 K": 3.7e+20, "900 K": 5.8e+20}, "fermi_level_below_the_valence_band_top_eV": {"300 K": [0.09, 0.1, 0.11, 0.19], "600 K": [0.08, 0.08, 0.09, 0.17], "900 K": [0.06, 0.06, 0.07, 0.14]}, "conductivity_mass_in_electron_masses": {"300 K": [0.81, 0.81, 0.85, 1.2], "600 K": [1.1, 1.1, 1.1, 1.4], "900 K": [1.4, 1.4, 1.4, 1.6]}, "seebeck_mass_in_electron_masses": {"300 K": [1.5, 1.5, 1.6, 2.4], "600 K": [2.1, 2.1, 2.1, 2.5], "900 K": [2.4, 2.4, 2.5, 2.6]}, "highest_power_factor_over_relaxation_time_1e10_W_per_m_K2_s": {"300 K": 4.4, "600 K": 7.0, "900 K": 5.2}, "doping_at_that_power_factor_per_cm3": {"300 K": 1e+21, "600 K": 1e+21, "900 K": 1e+21}, "seebeck_coefficient_at_that_power_factor_microvolt_per_K": {"300 K": 39, "600 K": 47, "900 K": 38}, "overlap_of_these_bands_eV": 0.23}, "structure": {"cell": {"a": 6.2, "b": 3.679, "c": 6.989}, "sites": [["Ti", "4c", 0.0242, 0.25, 0.1846], ["Co", "4c", 0.1362, 0.25, 0.5623], ["As", "4c", 0.2614, 0.25, 0.8803]], "relaxed_in": "r²SCAN", "starting_structure": "a calculated one from the Materials Cloud three-dimensional crystals database, as copied in the data set Massive Atomic Diversity"}, "ground_state": {"method": "r²SCAN", "program": "dft", "energy_above_hull_meV_per_atom": 95, "magnetic_order": "none"}, "notes_on_the_results": {"notes": ["The bands are r²SCAN's, corrected by a fit to HSE06's own levels at 66 k-points. Near the edges the fit misses a point that is left out of it by about 17 meV, on average.", "The bands have an overlap of 0.23 eV, against an overlap of 0.18 eV in r²SCAN with spin–orbit coupling. A narrow gap or an overlap can change much with the method, and these results with it.", "Within 0.3 eV of their top, the valence bands have maxima at Γ (one valley), at a point near k = (0.27, 0, 0) (2 valleys, 0.01 eV lower) and at a point near k = (0.12, 0, 0) (2 valleys, 0.18 eV lower). Here k is in the reciprocal axes of the conventional cell. Near the valence band's top the fit misses one of HSE06's own levels by 43 meV, so a valley there may be only the fit's, and the holes' masses and coefficients may be well off. Valleys with a barrier of under 15 meV between them count as one.", "If the real crystal has a gap, even HSE06 may leave it too narrow or closed, since the structure was relaxed without one, which can move the bonds that set it.", "The undoped crystal's own electrons and holes change the coefficient by 10 μV/K or more up to 10²¹ per cm³ at 300 K, up to 10²¹ at 600 K and up to 10²¹ at 900 K, and the second set's often at heavier doping and lower temperature too. Those values, of which some even have their sign reversed, hang on the overlap, and on giving electrons and holes the same relaxation time.", "The undoped values hang on the overlap, and the coefficient above all on the assumption that electrons and holes have the same relaxation time.", "The highest power factor is sought among the dopings of 10¹⁷ to 10²¹ per cm³ that give the coefficient the carriers' own sign, and leave the Fermi level within 0.5 eV of the overlap. At 300, 600 and 900 K it is still rising at one of those limits. At 300, 600 and 900 K its coefficient is under 100 μV/K in size, so the carriers' own conduction of heat would leave a poor thermoelectric.", "The remaining notes are on the crystal's structure and ground state.", "The crystal lies 95 meV per atom above another structure of this formula, one built by analogy with a form of TiCoSb, in space group F-43m."]}, "run_times": {"this_property": ["r²SCAN+SOC single point with band energies, 15 runs (12 atoms, 320 k-points): from 26 s (bands at 8 k-points) to 51 s (bands at 83 k-points) on 16 vCPUs (AMD EPYC), summing to 9.1 min.", "Gaussian-process model of a hybrid's correction to the bands, 5 runs: 3 to 5 s each on 4 vCPUs (Intel Xeon), summing to 20 s.", "HSE06+SOC single point with band energies, 9 runs (12 atoms, 45 k-points, bands at 6 k-points, light settings): 43 to 73 s each on 32 vCPUs (AMD EPYC), summing to 8.8 min.", "BoltzTraP2, band interpolation and Boltzmann transport (12 atoms, 13 bands, 701 irreducible k-points): 25 s on 4 vCPUs (Intel Xeon).", "BoltzTraP2, band interpolation and search for valleys (12 atoms, 13 bands, 701 irreducible k-points): 19 s on 4 vCPUs (Intel Xeon).", "Together these used 7.2 vCPU-hours."]}}